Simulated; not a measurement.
{"formula": "Sr3Pd4Bi4", "space_group": "Immm", "property": "relaxed structure and formation energy", "method": {"name": "r²SCAN+rVV10", "program": "dft"}, "notes": ["A learned potential took the relaxation's first steps, and DFT finished it. No distortion of lower symmetry was looked for, except any that an order of spins or orbitals brings, so the crystal may be unstable against one.", "The values with spin–orbit coupling rest on a further run, with no atom moved. All the others leave it out. In our tests on four compounds of Pb, formation energies lay 0.12 eV per atom below measured enthalpies on average without the coupling, and 0.03 below with it.", "The hull is built from a list of measured and predicted phases of these elements, in the same method. Most of those were relaxed by a learned potential and then loosely by DFT, which in a few left the potential's cell as it was.", "In our tests the cohesive energies of 22 transition metals missed by 0.4 eV per atom on average, and a compound carries its elements' errors in proportion.", "Without spin–orbit coupling, which lowers free atoms of Tl, Pb, Bi and Po, the cohesive energy is too high.", "The states at the Fermi level are averaged over about 0.1 eV.", "A label such as Sr1 counts that element's sites, in the structure's order.", "The formation energy is relative to fcc Sr (ferromagnetic in r²SCAN+rVV10, unlike the real metal; the moments lower that metal by about 8 meV per Sr atom), fcc Pd (ferromagnetic in r²SCAN+rVV10, unlike the real metal; the moments lower that metal by about 10 meV per Pd atom) and rhombohedral Bi.", "Our list of phases has no other structure of this formula, so none was compared."], "structure": {"cell": {"a": 4.606, "b": 4.783, "c": 27.028}, "sites": [["Sr", "2a", 0, 0, 0], ["Sr", "4j", 0.5, 0, 0.3471], ["Pd", "4i", 0, 0, 0.2514], ["Pd", "4j", 0.5, 0, 0.0981], ["Bi", "4i", 0, 0, 0.4438], ["Bi", "4j", 0.5, 0, 0.1972]], "relaxed_in": "r²SCAN+rVV10", "before_relaxation": {"source": "a calculated one from the Alexandria database", "space_group": "Immm", "cell": {"a": 4.672, "b": 4.853, "c": 27.37}, "sites": [["Sr", "2a", 0, 0, 0], ["Sr", "4j", 0.5, 0, 0.3466], ["Pd", "4i", 0, 0, 0.2512], ["Pd", "4j", 0.5, 0, 0.0978], ["Bi", "4i", 0, 0, 0.4436], ["Bi", "4j", 0.5, 0, 0.1973]]}}, "values": {"formation_energy_eV_per_atom": -0.703, "energy_above_hull_meV_per_atom": 41, "cohesive_energy_eV_per_atom": 3.78, "band_gap_eV": 0.0, "states_at_fermi_level_per_eV_per_atom": 0.47, "unenhanced_sommerfeld_coefficient_mJ_per_K2_per_mol_of_atoms": 1.1, "density_g_per_cm3": 8.5, "volume_Å3_per_atom": 27.07, "magnetic_order": "none", "formation_energy_with_spin_orbit_eV_per_atom": -0.674, "band_gap_with_spin_orbit_eV": 0.0, "states_at_fermi_level_with_spin_orbit_per_eV_per_atom": 0.45, "dimensions_of_bonding": 3, "is_polar": false, "nearest_neighbours_Å": {"Pd–Bi": 2.65, "Sr–Pd": 3.46}, "neighbours": {"Sr1": "4 Pd at 3.51 Å and 8 Bi at 3.65 Å", "Sr2": "8 Pd (2 at 3.46, 2 at 3.58 and 4 at 3.64 Å) and 6 Bi (2 at 3.48 and 4 at 3.53 Å) [1 more Bi at 4.05 Å]", "Pd1": "4 Bi (2 at 2.73 and 2 at 2.77 Å), 4 Pd at 3.32 Å and 4 Sr (2 at 3.46 and 2 at 3.58 Å)", "Pd2": "3 Bi (2 at 2.65 and 1 at 2.68 Å) and 6 Sr (2 at 3.51 and 4 at 3.64 Å)", "Bi1": "2 Pd at 2.65 Å (129° apart), 1 Bi at 3.04 Å and 6 Sr (2 at 3.48 and 4 at 3.65 Å)", "Bi2": "5 Pd (1 at 2.68, 2 at 2.73 and 2 at 2.77 Å) and 4 Sr at 3.53 Å [1 more Sr at 4.05 Å]"}, "lowest_mixture_of_other_formulas": [{"formula": "SrPdBi", "space_group": "Pnma", "share_of_atoms": 0.545, "formation_energy_eV_per_atom": -0.833, "structure_is_by_analogy": true}, {"formula": "SrPd2Bi2", "space_group": "P2_1/m", "share_of_atoms": 0.455, "formation_energy_eV_per_atom": -0.637, "structure_is_from": "the Materials Project"}], "energy_above_that_mixture_meV_per_atom": 41}, "notes_on_the_results": {"notes": ["The relaxed crystal is itself among the listed phases, one from Alexandria.", "No lower state came from starting with parallel or opposed spins."], "on_the_method": {"known_error": "On compounds with a large volume per atom in our tests, it missed measured formation enthalpies by 0.06 eV per atom and volumes by 1.7% on average. Its competing phases and elements may have used any of our builds. Put on one zero, their energies agreed within 0.13 meV per atom in nine of ten, but about one magnetic run in fifty ended in another state."}}, "run_times": {"relaxation_and_ground_state": ["The learned potential PET-MAD, first guess at the structure, which DFT may not use (11 atoms): 12 s on 4 vCPUs (Intel Xeon).", "r²SCAN+rVV10 single point, 3 runs (11 atoms): from 19 s (35 k-points, spin-polarised) to 23 s (128 k-points, light settings) on 4 vCPUs (Intel Xeon), summing to 63 s.", "r²SCAN+rVV10 single point, 11 runs: from 8 s (11 atoms, 240 k-points, light settings) to 36 s (22 atoms, 120 k-points, spin-polarised, light settings) on 16 vCPUs (AMD EPYC), summing to 3.0 min.", "r²SCAN+rVV10 relaxation (11 atoms, 128 k-points, 5 steps): 12 s on 16 vCPUs (AMD EPYC).", "r²SCAN+rVV10 single point with band energies (11 atoms, 144 k-points, bands at 156 k-points): 18 s on 16 vCPUs (AMD EPYC).", "r²SCAN+rVV10 single point with density of states (11 atoms, 144 k-points, 1,152-point k-mesh for the density of states): 12 s on 16 vCPUs (AMD EPYC).", "r²SCAN+rVV10+SOC single point with density of states (11 atoms, 144 k-points, 1,152-point k-mesh for the density of states): 60 s on 16 vCPUs (AMD EPYC).", "Together these used 80 vCPU-minutes."]}}